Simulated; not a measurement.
{"formula": "RbSbO2", "space_group": "C2/c", "property": "band gap under pressure", "method": {"name": "r²SCAN, from cells of slightly less and more volume with the shape and atoms relaxed, at 0 K", "program": "dft", "known_error": "In our tests of r²SCAN on nine mostly stiff crystals without moments, the gap's dE/d ln V was on average 1.0 eV from the measured one and its dE/dP 7 meV per GPa, though a soft crystal's error per GPa can be many times that."}, "notes": ["The slopes leave out spin–orbit coupling, which can change them.", "The remaining notes are on the crystal's structure and ground state.", "The gap in r²SCAN is typically 20 to 30% too narrow, by our tests."], "caution": "The crystal's structure or ground state is in some doubt; see the notes after the results.", "values": {"gap_slope_with_pressure_meV_per_GPa": -72.4, "gap_slope_with_log_volume_eV": 1.51, "least_direct_gap_slope_with_log_volume_eV": 1.67, "hydrostatic_bulk_modulus_GPa": 20.9}, "structure": {"cell": {"a": 8, "b": 9.021, "c": 5.596, "beta": 123.32}, "sites": [["Rb", "4e", 0, 0.1415, 0.25], ["Sb", "4e", 0, 0.5892, 0.25], ["O", "8f", 0.1756, 0.4528, 0.21]], "relaxed_in": "r²SCAN", "starting_structure": "a calculated one from the Materials Project"}, "ground_state": {"method": "r²SCAN", "program": "dft", "energy_above_hull_meV_per_atom": 0, "band_gap_eV": 2.56, "band_gap_with_spin_orbit_eV": 2.55, "magnetic_order": "none"}, "notes_on_the_results": {"notes": ["With 2% less and more volume (steps of 0.02 in ln V), and the shape and atoms relaxed, the pressure changes by +0.44 and −0.40 GPa, which is a bulk modulus of 20.9 GPa. Each 1% of volume changes a by 0.11%, b by 0.92% and c by 0.03%, and the angles too.", "The r²SCAN gap changes by −31 meV when squeezed and by +30 meV when stretched, so dE/d ln V is 1.51 eV and dE/dP is −72.4 meV per GPa.", "The least direct gap changes by −34 meV when squeezed and by +33 meV when stretched, so its dE/d ln V is 1.67 eV and its dE/dP is −80.1 meV per GPa.", "The remaining notes are on the crystal's structure and ground state.", "Learned potentials relaxed some other structures of this formula and put them higher, and DFT didn't calculate them, so one may still be lower."]}, "run_times": {"this_property": ["r²SCAN relaxation in a fixed cell, 9 runs (8 atoms, 224 k-points): from 8 s (1 step) to 14 s (5 steps) on 16 vCPUs (AMD EPYC), summing to 91 s.", "r²SCAN single point with band energies, 3 runs (8 atoms, 60 k-points): from 9 s (bands at 67 k-points) to 11 s (bands at 68 k-points) on 4 vCPUs (AMD EPYC), summing to 30 s.", "Together these used 26 vCPU-minutes."]}}